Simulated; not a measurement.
{"formula": "MgHgTe2", "space_group": "P-4m2", "property": "quasiparticle band gap", "method": {"name": "G₀W₀ from r²SCAN, without phonons or spin–orbit coupling, but for the values that name the coupling", "program": "dft", "known_error": "In our tests on 16 semiconductors with heavy atoms, none an oxide, G₀W₀ from r²SCAN missed the measured band gap by 0.2 eV on average without spin–orbit coupling, and by 0.13 with it."}, "notes": ["For the gap with spin–orbit coupling, each band edge is moved as the coupling moves it in r²SCAN.", "The DFT code gives the quasiparticle levels, and our own scripts extrapolate them in plane waves and k-points and interpolate them onto a denser mesh of k-points."], "values": {"band_gap_eV": 1.69, "gap_type": "direct", "valence_top_at": "Γ", "conduction_bottom_at": "Γ", "least_direct_gap_eV": 1.69, "numerical_error_eV": 0.07, "quasiparticle_weight_at_valence_top": 0.76, "quasiparticle_weight_at_conduction_bottom": 0.78, "gap_between_the_same_states_in_r²SCAN_eV": 1.05, "gap_between_the_same_states_with_bare_exchange_eV": 6.0, "band_gap_with_spin_orbit_eV": 1.46, "least_direct_gap_with_spin_orbit_eV": 1.46}, "structure": {"cell": {"a": 4.606, "c": 6.416}, "sites": [["Mg", "1a", 0, 0, 0], ["Hg", "1c", 0.5, 0.5, 0.5], ["Te", "2g", 0, 0.5, 0.2432]], "relaxed_in": "r²SCAN+rVV10", "starting_structure": "a calculated one from the Open Quantum Materials Database"}, "ground_state": {"method": "r²SCAN+rVV10", "program": "dft", "energy_above_hull_meV_per_atom": 15, "band_gap_eV": 1.01, "band_gap_with_spin_orbit_eV": 0.78, "magnetic_order": "none"}, "notes_on_the_results": {"notes": ["G₀W₀ starts from r²SCAN without rVV10, whose gap on this structure is 1.05 eV.", "On 108 k-points, with the screening and the empty bands cut off at 100 eV, G₀W₀'s gap is an unconverged 1.60 eV. Extrapolating the mesh, from 64 and 108 points, changes that by +0.05 eV. Extrapolating the basis, by runs with harder PAW files and cutoffs of up to 400 eV on a coarser mesh, and by a remainder that is fitted to higher cutoffs in small cells, changes it by +0.05 eV. The numerical error is about ±0.07 eV, mostly from the basis."]}, "run_times": {"this_property": ["G₀W₀@r²SCAN quasiparticle energies with their ground state, 4 runs (4 atoms): from 11 s (4 k-points, 340 bands, 100 eV screening cutoff) to 46 s (4 k-points, 1,327 bands, 260 eV screening cutoff) on 4 vCPUs (Intel Xeon), summing to 1.9 min.", "G₀W₀@r²SCAN quasiparticle energies with their ground state, 2 runs (4 atoms): 28 s (108 k-points, 340 bands, 100 eV screening cutoff) and 41 s (4 k-points, 2,504 bands, 400 eV screening cutoff) on 16 vCPUs (Intel Xeon).", "r²SCAN+rVV10 single point with band energies (4 atoms, 64 k-points, bands at 26 k-points): 14 s on 4 vCPUs (Intel Xeon).", "r²SCAN single point, 2 runs (4 atoms): 7 s (64 k-points) and 11 s (256 k-points) on 4 vCPUs (AMD EPYC).", "r²SCAN single point with band energies, 2 runs (4 atoms, 64 k-points): 6 s (bands at 3 k-points) and 11 s (bands at 66 k-points) on 4 vCPUs (AMD EPYC).", "r²SCAN+SOC single point with band energies (4 atoms, 64 k-points, with a search for the band edges over many further k-points): 11 s on 16 vCPUs (Intel Xeon).", "Together these used 32 vCPU-minutes."]}}